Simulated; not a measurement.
{"formula": "TaNb2W", "space_group": "F-43m", "property": "plasma frequency and Fermi velocity", "method": {"name": "r²SCAN", "program": "The DFT code and BoltzTraP2 26.3.1", "known_error": "In our tests on 28 metals, its plasma frequencies missed the measured ones by 13% in the median and were mostly too high, most of all in the magnets Fe and FeSn, at 1.7 and 2.6 times the measured."}, "notes": ["BoltzTraP2 interpolated the bands from 104 irreducible k-points. The sums over the Fermi surface are at 300 K, without spin–orbit coupling. The plasma frequency is Drude's, unscreened. All electrons are taken to have one mean free path λ, which isn't calculated. Correlations that make electrons heavier are left out."], "structure": {"cell": {"a": 6.523}, "sites": [["Ta", "4a", 0, 0, 0], ["Nb", "4b", 0.5, 0.5, 0.5], ["Nb", "4c", 0.25, 0.25, 0.25], ["W", "4d", 0.75, 0.75, 0.75]], "relaxed_in": "r²SCAN", "starting_structure": "a calculated one from the Open Quantum Materials Database"}, "values": {"plasma_frequency_eV": 8.44, "rms_fermi_velocity_1e5_m_per_s": 6.81, "resistivity_times_mean_free_path_1e-16_ohm_m2": 4.98}, "ground_state": {"method": "r²SCAN", "program": "dft", "energy_above_hull_meV_per_atom": 20, "magnetic_order": "none"}, "notes_on_the_results": {"notes": ["On their own k-mesh, these sums have 1.02 states per eV and atom at the Fermi level."]}, "run_times": {"this_property": ["r²SCAN single point with band energies, 3 runs (4 atoms, 9×9×9 k-mesh): from 8 s (bands at 45 k-points) to 12 s (bands at 320 k-points) on 4 vCPUs (AMD EPYC), summing to 29 s.", "BoltzTraP2, band interpolation and Boltzmann transport, 2 runs (4 atoms, 5 bands): 13 s (104 irreducible k-points) and 14 s (45 irreducible k-points) on 4 vCPUs.", "Together these used 3.7 vCPU-minutes."]}}